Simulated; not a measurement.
{"formula": "Ba5TeS4", "space_group": "C2/m", "property": "Seebeck coefficient against doping and temperature", "of": {"carriers": "electrons"}, "method": {"name": "Boltzmann equation at a constant relaxation time, on HSE06's bands with spin–orbit coupling, as our own script fitted them to its levels and r²SCAN's", "program": "The DFT code and BoltzTraP2 26.3.1", "known_error": "In our only tests with gaps over 1 eV in r²SCAN, on three oxides and TiCoSb, whose gaps reach 2.2 eV, it fell short of all 14 measured coefficients, typically by a third."}, "notes": ["BoltzTraP2 interpolated the bands from 419 k-points that symmetry leaves distinct, and misses further points near the edges by about 1 meV.", "Each mass is that of one parabolic band with as many electrons and the same conductivity or Seebeck coefficient.", "The values without an axis are for grains of all orientations side by side. In so low a symmetry the axes are the conductivity's principal ones, which are found anew at each doping and temperature.", "While one sign of carrier conducts, the coefficient depends on how the relaxation time changes with energy, and not on its length. The second set of values has scattering in proportion to the density of states, which in doped crystals missed measurements by more, nearly always falling short, and sometimes had the wrong sign.", "The highest power factor is sought among the dopings of 10¹⁷ to 10²¹ per cm³ that give the coefficient the carriers' own sign, and leave the Fermi level within 0.5 eV of the gap.", "Doping only moves the Fermi level in the static crystal's bands, which is crude at 10²¹ per cm³. Phonon drag and polarons are left out, and whether the crystal can be so doped or so heated isn't calculated.", "The remaining notes are on the crystal's structure and ground state.", "The gap in r²SCAN+rVV10 is typically 20 to 30% too narrow, by our tests.", "With spin–orbit coupling a gap in r²SCAN+rVV10 is usually too narrow, so it needn't be nearer the real one than the gap without."], "values": {"net_doping_per_cm3": [1e+18, 1e+19, 1e+20, 1e+21], "seebeck_coefficient_microvolt_per_K": {"300 K": [-498, -303, -127, -31], "600 K": [-589, -391, -202, -56], "900 K": [-640, -442, -248, -80]}, "seebeck_coefficient_with_scattering_by_density_of_states_microvolt_per_K": {"300 K": [-447, -255, -93, -17], "600 K": [-541, -344, -160, -35], "900 K": [-593, -395, -204, -52]}, "seebeck_coefficient_by_axis_microvolt_per_K": {"best conducting": {"300 K": [-496, -300, -126, -30], "600 K": [-587, -390, -201, -64], "900 K": [-642, -445, -251, -88]}, "second": {"300 K": [-500, -304, -127, -34], "600 K": [-590, -392, -202, -55], "900 K": [-638, -440, -247, -80]}, "third": {"300 K": [-500, -304, -128, -28], "600 K": [-589, -392, -202, -49], "900 K": [-639, -441, -246, -70]}}, "conductivity_over_relaxation_time_1e18_per_ohm_m_s": {"300 K": [0.066, 0.66, 6.5, 61], "600 K": [0.064, 0.64, 6.4, 59], "900 K": [0.063, 0.63, 6.2, 57]}, "conductivity_over_relaxation_time_by_axis_1e18_per_ohm_m_s": {"best conducting": {"300 K": [0.068, 0.67, 6.6, 62], "600 K": [0.065, 0.65, 6.4, 61], "900 K": [0.063, 0.63, 6.3, 60]}, "second": {"300 K": [0.065, 0.65, 6.5, 61], "600 K": [0.065, 0.65, 6.4, 59], "900 K": [0.063, 0.63, 6.2, 57]}, "third": {"300 K": [0.064, 0.64, 6.4, 60], "600 K": [0.063, 0.63, 6.3, 57], "900 K": [0.062, 0.62, 6.1, 53]}}, "fermi_level_above_the_conduction_band_bottom_eV": {"300 K": [-0.08, -0.02, 0.07, 0.33], "600 K": [-0.22, -0.1, 0.04, 0.33], "900 K": [-0.38, -0.2, -0.01, 0.32]}, "conductivity_mass_in_electron_masses": {"300 K": [0.43, 0.43, 0.43, 0.46], "600 K": [0.44, 0.44, 0.44, 0.48], "900 K": [0.45, 0.45, 0.45, 0.5]}, "seebeck_mass_in_electron_masses": {"300 K": [1.0, 1.0, 1.0, 1.0], "600 K": [1.0, 1.0, 1.0, 0.95], "900 K": [1.0, 1.0, 1.0, 0.93]}, "highest_power_factor_over_relaxation_time_1e10_W_per_m_K2_s": {"300 K": 10, "600 K": 29, "900 K": 49}, "doping_at_that_power_factor_per_cm3": {"300 K": 9e+19, "600 K": 3e+20, "900 K": 4e+20}, "seebeck_coefficient_at_that_power_factor_microvolt_per_K": {"300 K": -132, "600 K": -133, "900 K": -150}, "gap_of_these_bands_eV": 2.37}, "structure": {"cell": {"a": 15.266, "b": 4.602, "c": 11.308, "beta": 119.46}, "sites": [["Ba", "2a", 0, 0, 0], ["Ba", "4i", 0.2048, 0, 0.8124], ["Ba", "4i", 0.3913, 0, 0.6101], ["Te", "2c", 0, 0, 0.5], ["S", "4i", 0.2019, 0, 0.2937], ["S", "4i", 0.4029, 0, 0.0996]], "relaxed_in": "r²SCAN+rVV10", "starting_structure": "a calculated one from the Alexandria database"}, "ground_state": {"method": "r²SCAN+rVV10", "program": "dft", "energy_above_hull_meV_per_atom": 28, "magnetic_order": "none"}, "notes_on_the_results": {"notes": ["The bands are r²SCAN's, corrected by a fit to HSE06's own levels at 39 k-points. Near the edges the fit misses a point that is left out of it by about 1 meV, on average.", "The bands have a gap of 2.37 eV, against a gap of 1.94 eV in r²SCAN with spin–orbit coupling.", "Within 0.3 eV of their bottom, the conduction bands have minima at the zone-boundary point k = (0.5, 0.5, 0) (2 valleys) and at the zone-boundary point k = (1, 0, 0) (one valley). Here k is in the reciprocal axes of the conventional cell. Valleys with a barrier of under 15 meV between them count as one."]}, "run_times": {"this_property": ["r²SCAN single point, 2 runs (10 atoms): 11 s (30 k-points) and 18 s (108 k-points) on 4 vCPUs (AMD EPYC).", "r²SCAN single point with band energies (10 atoms, 30 k-points, bands at 64 k-points): 26 s on 16 vCPUs (Intel Xeon).", "r²SCAN single point with band energies (10 atoms, 30 k-points, bands at 32 k-points): 18 s on 4 vCPUs (AMD EPYC).", "r²SCAN+SOC single point with band energies, 8 runs (10 atoms, 30 k-points): from 9 s (bands at 12 k-points) to 2.2 min (bands at 88 k-points) on 16 vCPUs, summing to 5.6 min.", "Gaussian-process model of a hybrid's correction to the bands, 3 runs: 1 to 2 s each on 4 vCPUs (AMD EPYC), summing to 5 s.", "HSE06+SOC single point with band energies, 2 runs (10 atoms, 16 k-points, light settings): 84 s (bands at 14 k-points) and 98 s (bands at 18 k-points) on 16 vCPUs (AMD EPYC).", "BoltzTraP2, band interpolation and Boltzmann transport (10 atoms, 9 bands, 419 irreducible k-points): 4 s on 4 vCPUs (AMD EPYC).", "BoltzTraP2, band interpolation and search for valleys (10 atoms, 9 bands, 419 irreducible k-points): 3 s on 4 vCPUs (AMD EPYC).", "Together these used 2.5 vCPU-hours."]}}